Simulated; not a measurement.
{"formula": "CsYZnTe3", "space_group": "Cmcm", "property": "electronic permittivity and Born charges", "method": {"name": "HSE06 perturbation theory, with the ions held, on the structure from r²SCAN+rVV10", "program": "dft", "known_error": "In our tests of HSE06 on 19 crystals without moments, the electronic permittivity was typically 2% from the measured one, and at worst 35% too low."}, "notes": ["Those differ slightly, which adds to the error of any difference between the runs, and can by itself fail a check.", "The indices and the reflectance, at normal incidence, hold well below the gap and above the vibrations, and the polarisability is by Clausius and Mossotti's relation. A single permittivity is a mean over directions, and the single index and the reflectance follow from the mean electronic permittivity. The principal indices are listed lowest first, and the birefringence is their spread.", "Tensors have x along a and y in the plane of a and b, and a Born tensor is that of the atom at its site's listed position, with a row for each direction of the field. An element's sites are numbered in the structure's order.", "The structure's stability wasn't tested in HSE06.", "The values leave out spin–orbit coupling.", "The remaining notes are on the crystal's structure and ground state.", "The gap in r²SCAN+rVV10 is typically 20 to 30% too narrow, by our tests.", "With spin–orbit coupling a gap in r²SCAN+rVV10 is usually too narrow, so it needn't be nearer the real one than the gap without."], "structure": {"cell": {"a": 4.385, "b": 16.731, "c": 11.638}, "sites": [["Cs", "4c", 0, 0.2557, 0.25], ["Y", "4a", 0, 0, 0], ["Zn", "4c", 0, 0.5404, 0.25], ["Te", "4c", 0, 0.9419, 0.25], ["Te", "8f", 0, 0.3768, 0.5574]], "relaxed_in": "r²SCAN+rVV10", "starting_structure": "a measured one from the Crystallography Open Database"}, "values": {"electronic_permittivity": 5.86, "refractive_index": 2.42, "principal_refractive_indices": [2.169, 2.531, 2.546], "birefringence": 0.377, "reflectance_below_the_gap": 0.173, "electronic_polarisability_Å3_per_formula_unit": 31.5, "electronic_permittivity_tensor": [[6.41, 0, 0], [0, 4.7, 0], [0, 0, 6.48]], "born_charges_e": [{"site": "Cs", "mean": 1.46, "tensor": [[1.13, 0, 0], [0, 1.96, 0], [0, 0, 1.29]]}, {"site": "Y", "mean": 3.44, "tensor": [[4.25, 0, 0], [0, 1.61, 0.42], [0, 0.49, 4.46]]}, {"site": "Zn", "mean": 1.57, "tensor": [[2.01, 0, 0], [0, 0.78, 0], [0, 0, 1.92]]}, {"site": "Te1", "mean": -2.22, "tensor": [[-2.3, 0, 0], [0, -1.18, 0], [0, 0, -3.17]]}, {"site": "Te2", "mean": -2.13, "tensor": [[-2.54, 0, 0], [0, -1.59, 0.07], [0, 0.11, -2.25]]}]}, "ground_state": {"method": "r²SCAN+rVV10", "program": "dft", "energy_above_hull_meV_per_atom": 0, "magnetic_order": "none"}, "notes_on_the_results": {"notes": ["The field's first k-mesh was too coarse, so HSE06's response is from a finer one."]}, "run_times": {"this_property": ["HSE06 single point (12 atoms, 12 k-points): 17 s on 16 vCPUs (AMD EPYC).", "HSE06 DFPT permittivity and Born charges with their ground state (12 atoms, 12 k-points): 10 min on 32 vCPUs (AMD EPYC).", "r²SCAN DFPT permittivity and Born charges with their ground state (12 atoms, 12 k-points): 5.8 min on 4 vCPUs (AMD EPYC).", "r²SCAN DFPT permittivity and Born charges with their ground state (12 atoms, 48 k-points, 216-point k-mesh for the density and further k-points of its own for the field's response): 3.4 min on 4 vCPUs (AMD EPYC 9R45).", "HSE06 DFPT permittivity and Born charges with their ground state (12 atoms, 60 k-points, further k-points of its own for the field's response): 4.1 min on 32 vCPUs (AMD EPYC).", "Together these used 8.3 vCPU-hours."]}}